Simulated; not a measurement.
{"formula": "CaGeBi", "space_group": "Cmcm", "property": "optical response and colour of a metal", "method": {"name": "r²SCAN+rVV10", "program": "dft", "known_error": "In our tests on 21 metals, its reflectance near 633 nm missed the measured one by 4 percentage points in the median, but by 19 to 28 in copper, TiN and AuAl₂, and in an earlier test by 38 in VN."}, "notes": ["The spectrum is that of independent particles, without local fields or spin–orbit coupling. The free electrons' damping isn't calculated, but taken as 0.1 eV. The transitions between bands are smeared by 0.1 eV, and their lifetimes, which would smooth peaks and dips, are left out.", "A reflectance is a flat surface's at normal incidence, and the colour is that of its mirror reflection in daylight. They and ε are means over polarisations. The film is free-standing and has that mean ε, and the sunlight is AM1.5G. The sphere is far smaller than the wavelength, and a value for a range is a mean over photon energy. The dip is the lowest clear local minimum from 390 to 750 nm, and its place is only rough.", "The lowest plasmon is taken as the first energy at which ε₁ rises through zero with an ε₂ under 2, or under 5 if that zero is sharp. The strongest peak of energy loss can lie far higher. Over 8 eV ε₁ often grazes zero, so the plasmon can be many eV wide, and another zero could have counted. Its energy hasn't been tested against measurement."], "values": {"unscreened_plasma_energy_of_free_electrons_eV": 3.99, "least_unscreened_plasma_energy_over_polarisations_eV": 3.36, "polarisation_of_plasmon_and_onset": "along c", "lowest_plasmon_eV": 13.6, "interband_onset_eV": null, "reflectance_percent": {"450 nm": 50, "550 nm": 48, "633 nm": 58, "650 nm": 59}, "permittivity_at_633_nm": {"ε1": -5.0, "ε2": 14}, "dip_in_reflectance": {"wavelength_nm": 400, "reflectance_percent": 46}, "interband_ε2": {"0.5 eV": 62, "0.75 eV": 52, "1 eV": 48, "1.25 eV": 30, "1.5 eV": 25, "2 eV": 13, "3 eV": 12, "5 eV": 7.1}, "plasmonic_quality_−ε1/ε2_at_633_nm": 0.37, "colour_CIELAB": {"L*": 76, "a*": 6, "b*": 0, "C*": 6}, "sunlight_absorbed_by_an_opaque_piece_percent": 39, "daylight_through_a_10_nm_film_percent": 32, "width_of_hyperbolic_range_eV": 0.0, "absorption_of_a_small_sphere_in_water_um2_per_um3": {"400 to 700 nm": 19, "700 to 1350 nm": 5.1}, "mean_interband_ε2_from_800_to_2500_nm": 43}, "structure": {"cell": {"a": 4.363, "b": 18.055, "c": 4.099}, "sites": [["Ca", "4c", 0, 0.092, 0.25], ["Ge", "4c", 0, 0.4568, 0.25], ["Bi", "4c", 0, 0.2856, 0.25]], "relaxed_in": "r²SCAN+rVV10", "starting_structure": "a calculated one from the Alexandria database"}, "ground_state": {"method": "r²SCAN+rVV10", "program": "dft", "energy_above_hull_meV_per_atom": 136, "magnetic_order": "none"}, "notes_on_the_results": {"notes": ["The free electrons' plasma energy is 3.99 eV (3.9 along a, 3.4 along b and 4.6 along c). The plasmon is given for light polarised along c, where the crystal conducts best. That polarisation's ε₁ first rises through zero at 1.78 eV, but with an ε₂ of 15 that is too damped to count as a plasmon. The lowest zero that is sharp, or has little loss, is the plasmon at 13.60 eV.", "Up to 8 eV, the mean ε₂ of the transitions between bands has a local peak of 62 at 0.5 eV. For light polarised along c, the ε₂ of the transitions between bands is already over 1 at 0.3 eV, the lowest energy that is looked at, so no onset is given. A clear window, in which it stays under 1 just above the plasmon, is looked for only where the plasmon lies under 5 eV.", "At 633 nm, by axis, ε is −6.7 + 8.2i along a, −10 + 17i along b and 1.8 + 16i along c. Depending on the polarisation, it reflects 61% along a, 65% along b and 48% along c, a contrast of 17 points.", "The absorption of a small sphere of it in water has no strong, clear peak between 0.5 and 5 eV, but rises to 77 μm² per μm³ by 5 eV. The sphere's plasmon needs ε₁ near −3.5 and a small ε₂.", "From 1.79 eV to 2.73 eV, ε₁ is negative for one polarisation and positive for another, and that is the widest of several such stretches. But to count as hyperbolic it has to be larger in size than ε₂ in both, and no such range is 0.05 eV wide. Within that stretch it comes nearest at 2.20 eV, where ε is −1.4 + 7.5i along a, −4.9 + 15i along b and 4.9 + 16i along c."]}, "run_times": {"this_property": ["r²SCAN+rVV10 single point with independent-particle optics (6 atoms, 360 k-points, 180-point k-mesh for the optics, 95 bands, k·p interpolation between the k-points): 55 s on 4 vCPUs (Intel Xeon)."]}}